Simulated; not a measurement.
{"formula": "K3Fe(CN)6", "space_group": "P2_1/c", "property": "electric field gradients and quadrupole couplings", "method": {"name": "r²SCAN", "program": "dft", "known_error": "In our tests on 74 crystals, none a known magnet or with a U, 83 quadrupole couplings lay typically 10% from the measured ones, but small ones can be far off, and in four salts with nearly degenerate d orbitals Fe's Mössbauer splittings were mostly 1.6 to 3 times too large."}, "notes": ["The gradients are for atoms at rest. Vzz is the tensor's principal value of largest size. A coupling is the size of eQVzz/h, for the isotope's tabulated quadrupole moment Q (Stone, IAEA, INDC(NDS)-0833, 2021). A site's number counts its element's sites in the structure's order.", "The gradients are those of the magnetic state, whose order, uneven filling of the orbitals or slight distortion can give a site a gradient or an asymmetry that the structure's symmetry forbids. Where it makes a site's atoms differ, the largest is given. An NQR line leaves out the hyperfine field of that order, which would split it.", "The remaining notes are on the crystal's structure and ground state.", "r²SCAN can choose the wrong magnetic order, or give one to a crystal that really has none."], "caution": "Some of these results are doubtful; see the notes after them.", "structure": {"cell": {"a": 8.266, "b": 13.526, "c": 13.213, "beta": 128.1}, "sites": [["K", "4e", 0.1098, 0.2421, 0.4829], ["K", "4e", 0.1351, 0.0007, 0.7608], ["K", "4e", 0.336, 0.5007, 0.7121], ["Fe", "4e", 0.3922, 0.7459, 0.016], ["C", "4e", 0.1761, 0.6621, 0.4619], ["C", "4e", 0.2236, 0.6863, 0.8489], ["C", "4e", 0.287, 0.6533, 0.0721], ["C", "4e", 0.3892, 0.1541, 0.4241], ["C", "4e", 0.4413, 0.1924, 0.8186], ["C", "4e", 0.4983, 0.1585, 0.0342], ["N", "4e", 0.0475, 0.6062, 0.4344], ["N", "4e", 0.1234, 0.6494, 0.7477], ["N", "4e", 0.2237, 0.6005, 0.1099], ["N", "4e", 0.2534, 0.0998, 0.3863], ["N", "4e", 0.3456, 0.1502, 0.721], ["N", "4e", 0.4277, 0.1003, 0.062]], "relaxed_in": "r²SCAN", "starting_structure": "a measured one from the Crystallography Open Database"}, "values": {"sites": {"K1": {"Vzz_1e21_V_per_m2": -1.45, "asymmetry": 0.19, "isotope": "39K", "quadrupole_coupling_size_MHz": 2.11, "highest_NQR_line_MHz": 1.06}, "K2": {"Vzz_1e21_V_per_m2": -1.44, "asymmetry": 0.96, "isotope": "39K", "quadrupole_coupling_size_MHz": 2.09, "highest_NQR_line_MHz": 1.2}, "K3": {"Vzz_1e21_V_per_m2": 1.38, "asymmetry": 0.71, "isotope": "39K", "quadrupole_coupling_size_MHz": 2.01, "highest_NQR_line_MHz": 1.09}, "Fe": {"Vzz_1e21_V_per_m2": 11.6, "asymmetry": 0.39}, "C1": {"Vzz_1e21_V_per_m2": -5.8, "asymmetry": 0.03}, "C2": {"Vzz_1e21_V_per_m2": -5.98, "asymmetry": 0.01}, "C3": {"Vzz_1e21_V_per_m2": -5.66, "asymmetry": 0.06}, "C4": {"Vzz_1e21_V_per_m2": -5.68, "asymmetry": 0.06}, "C5": {"Vzz_1e21_V_per_m2": -5.91, "asymmetry": 0.03}, "C6": {"Vzz_1e21_V_per_m2": -5.79, "asymmetry": 0.03}, "N1": {"Vzz_1e21_V_per_m2": -7.67, "asymmetry": 0.16, "Vzz_axis": "towards a neighbouring C", "isotope": "14N", "quadrupole_coupling_size_MHz": 3.79, "highest_NQR_line_MHz": 3.0}, "N2": {"Vzz_1e21_V_per_m2": -7.34, "asymmetry": 0.21, "Vzz_axis": "towards a neighbouring C", "isotope": "14N", "quadrupole_coupling_size_MHz": 3.63, "highest_NQR_line_MHz": 2.91}, "N3": {"Vzz_1e21_V_per_m2": -7.71, "asymmetry": 0.11, "Vzz_axis": "towards a neighbouring C", "isotope": "14N", "quadrupole_coupling_size_MHz": 3.81, "highest_NQR_line_MHz": 2.97}, "N4": {"Vzz_1e21_V_per_m2": -7.66, "asymmetry": 0.17, "Vzz_axis": "towards a neighbouring C", "isotope": "14N", "quadrupole_coupling_size_MHz": 3.79, "highest_NQR_line_MHz": 3.0}, "N5": {"Vzz_1e21_V_per_m2": -7.61, "asymmetry": 0.17, "Vzz_axis": "towards a neighbouring C", "isotope": "14N", "quadrupole_coupling_size_MHz": 3.76, "highest_NQR_line_MHz": 2.98}, "N6": {"Vzz_1e21_V_per_m2": -7.66, "asymmetry": 0.12, "Vzz_axis": "towards a neighbouring C", "isotope": "14N", "quadrupole_coupling_size_MHz": 3.79, "highest_NQR_line_MHz": 2.95}}}, "ground_state": {"method": "r²SCAN", "program": "dft", "energy_above_hull_meV_per_atom": 118, "magnetic_order": "antiferromagnetic", "kind_of_order_is_decided_in_this_method": false}, "notes_on_the_results": {"notes": ["By Löwdin's projections, N1's p orbital along the axis of Vzz holds 1.49 electrons, and the two across it 1.18 each on average; N3's p orbital along the axis of Vzz holds 1.49 electrons, and the two across it 1.18 each on average; N6's p orbital along the axis of Vzz holds 1.49 electrons, and the two across it 1.18 each on average. These counts move charge from anions to cations, so they compare only between sites with like neighbours, and to about 0.03 electron. In our tests such counts followed large changes of a gradient, but not always those of about 10%.", "Where the asymmetry is near 1, Vzz's sign and axis say little.", "The remaining notes are on the crystal's structure and ground state.", "The crystal's relaxation began in space group Pbcn with 64 atoms in the primitive cell, and didn't keep that symmetry.", "The magnetic order is undecided, since the lowest states are too close to rank with confidence.", "The gap depends on the order: in r²SCAN and on the same k-points, another state, with a net moment of 1.0 μB per formula unit, has a gap that is 0.08 eV narrower.", "Without a U, the gap in r²SCAN of a compound with moments on an open d shell can be several times too narrow."]}, "run_times": {"this_property": ["r²SCAN single point with electric field gradients (128 atoms, 3×3×3 k-mesh, spin-polarised): 39 min on 16 vCPUs (Intel Xeon).", "r²SCAN single point (128 atoms, 3×3×3 k-mesh, spin-polarised): 41 min on 16 vCPUs (Intel Xeon).", "Together these used 22 vCPU-hours."]}}